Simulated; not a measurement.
{"formula": "YCr2Si2", "space_group": "I4/mmm", "property": "Raman spectrum", "method": {"name": "harmonic modes at Γ, from force constants by displacements in r²SCAN", "program": "The DFT code, with our own scripts for the modes and their symmetries", "known_error": "In our tests on 8 metals, half of 23 measured Raman lines were met within 2.1%, but three were 13 to 15% off."}, "notes": ["Only a few kinds of bond are examined in naming a mode's motion, so it may also stretch others.", "The lines' areas aren't calculated.", "Scattering by magnons is left out.", "The k-points can move a metal's low modes far: in our tests a denser mesh raised one by half in one metal, and made a large imaginary one real in another.", "The remaining notes are on the crystal's structure and ground state.", "r²SCAN can give a metal moments that are too large, or that the real one lacks, and can choose the wrong order.", "r²SCAN's large moments on Cr made several metals' volumes over 5% too large in our tests."], "caution": "Some of these results are doubtful; see the notes after them.", "values": {"lines_allowed_by_symmetry": 4, "strongest_line_cm-1": null, "strongest_line_percent_of_area": null, "strongest_line_efficiency_1e-9_per_cm_per_sr": null, "total_efficiency_1e-9_per_cm_per_sr": null, "lines": [{"frequency_cm-1": 152, "symmetry": "Eg", "kinetic_energy_and_motion": "Cr 73%, Si 27%"}, {"frequency_cm-1": 256, "symmetry": "B1g", "kinetic_energy_and_motion": "Cr 100%"}, {"frequency_cm-1": 340, "symmetry": "Eg", "kinetic_energy_and_motion": "Si 73%, Cr 27%; stretches Cr–Si"}, {"frequency_cm-1": 399, "symmetry": "A1g", "kinetic_energy_and_motion": "Si 100%; stretches Si–Si and Cr–Si"}], "optical_modes_by_where_symmetry_allows_them": {"Raman": "A1g + B1g + 2Eg", "infrared": "2A2u + 2Eu"}}, "structure": {"cell": {"a": 3.981, "c": 10.702}, "sites": [["Y", "2a", 0, 0, 0], ["Cr", "4d", 0, 0.5, 0.25], ["Si", "4e", 0, 0, 0.3886]], "relaxed_in": "r²SCAN", "starting_structure": "a calculated one from the Materials Project"}, "ground_state": {"method": "r²SCAN", "program": "dft", "energy_above_hull_meV_per_atom": 0, "magnetic_order": "antiferromagnetic"}, "notes_on_the_results": {"notes": ["In r²SCAN the crystal has no gap, so any laser would be in resonance.", "A separate calculation of its harmonic spectrum, by frozen waves, found no imaginary mode at its own wavevectors."]}, "run_times": {"this_property": ["r²SCAN finite-difference Γ-point phonons with their ground state (5 atoms, 972 k-points, spin-polarised): 2.5 min on 16 vCPUs (Intel Xeon)."]}}